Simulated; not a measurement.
{"formula": "Au5Sb", "space_group": "C2/m", "property": "optical response and colour of a metal", "method": {"name": "r²SCAN", "program": "dft", "known_error": "In our tests on 21 metals, its reflectance near 633 nm missed the measured one by 4 percentage points in the median, but by 19 to 28 in copper, TiN and AuAl₂, and in an earlier test by 38 in VN."}, "notes": ["The spectrum is that of independent particles, without local fields or spin–orbit coupling. The free electrons' damping isn't calculated, but taken as 0.1 eV. The transitions between bands are smeared by 0.1 eV, and their lifetimes, which would smooth peaks and dips, are left out.", "A reflectance is a flat surface's at normal incidence, and the colour is that of its mirror reflection in daylight. They and ε are means over polarisations. The film is free-standing and has that mean ε, and the sunlight is AM1.5G. The sphere is far smaller than the wavelength, and a value for a range is a mean over photon energy.", "r²SCAN puts the filled d bands of Au too high, so any transitions from them begin too low, in a true metal by some tenths of an eV.", "The lowest plasmon is taken as the first energy at which ε₁ rises through zero with an ε₂ under 2, or under 5 if that zero is sharp."], "caution": "The crystal's structure or ground state is in some doubt; see the notes after the results.", "values": {"unscreened_plasma_energy_of_free_electrons_eV": 6.61, "least_unscreened_plasma_energy_over_polarisations_eV": 6.3, "polarisation_of_plasmon_and_onset": "none, as they are those of the mean ε", "lowest_plasmon_eV": null, "interband_onset_eV": null, "reflectance_percent": {"450 nm": 62, "550 nm": 69, "633 nm": 71, "650 nm": 71}, "permittivity_at_633_nm": {"ε1": -16, "ε2": 23}, "interband_ε2": {"0.5 eV": 67, "0.75 eV": 52, "1 eV": 37, "1.25 eV": 30, "1.5 eV": 28, "2 eV": 21, "3 eV": 9.6, "5 eV": 5.9}, "plasmonic_quality_−ε1/ε2_at_633_nm": 0.7, "colour_CIELAB": {"L*": 87, "a*": -1, "b*": 6, "C*": 6}, "sunlight_absorbed_by_an_opaque_piece_percent": 28, "daylight_through_a_10_nm_film_percent": 22, "width_of_hyperbolic_range_eV": 0.0, "absorption_of_a_small_sphere_in_water_um2_per_um3": {"400 to 700 nm": 17, "700 to 1350 nm": 3.6}, "mean_interband_ε2_from_800_to_2500_nm": 41}, "structure": {"cell": {"a": 5.115, "b": 8.868, "c": 5.137, "beta": 105.07}, "sites": [["Au", "2a", 0, 0, 0], ["Au", "4g", 0, 0.3287, 0], ["Au", "4h", 0, 0.1661, 0.5], ["Sb", "2d", 0, 0.5, 0.5]], "relaxed_in": "r²SCAN", "starting_structure": "a calculated one from the Alexandria database"}, "ground_state": {"method": "r²SCAN", "program": "dft", "energy_above_hull_meV_per_atom": 102, "magnetic_order": "none"}, "notes_on_the_results": {"notes": ["The free electrons' plasma energy is 6.61 eV (6.9 nearly perpendicular to the bc plane, 6.6 at 3° from c and 6.3 along b). The mean ε₁ first rises through zero at 10.26 eV, but with an ε₂ of 2.4 that is too damped to count as a plasmon. With such a loss a zero counts only if its width is under a fifth of its energy, and this one's width is 9.53 eV. The mean ε has no plasmon up to 22 eV.", "The mean ε₂ of the transitions between bands is already over 1 at 0.3 eV, the lowest energy that is looked at, so no onset is given.", "At 633 nm, depending on the polarisation, the reflectance runs from 68 to 72%, a contrast of 4 points.", "The absorption of a small sphere of it in water has no strong, clear peak between 0.5 and 5 eV, but rises to 79 μm² per μm³ by 5 eV. The sphere's plasmon needs ε₁ near −3.5 and a small ε₂.", "The remaining notes are on the crystal's structure and ground state.", "Another structure of this formula, one from Alexandria in space group P-62m, lies 19 meV per atom below the crystal."]}, "run_times": {"this_property": ["r²SCAN single point with independent-particle optics (6 atoms, 525 k-points, 90 bands, k·p interpolation between the k-points): 1.8 min on 4 vCPUs (Intel Xeon)."]}}